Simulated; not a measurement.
{"formula": "CuAu5Zn6", "space_group": "Immm", "property": "Bader charges", "method": {"name": "r²SCAN, with Bader's analysis of the density", "program": "our DFT code", "known_error": "In our tests on over 100 crystals, our DFT code's and VASP's mean charges of an element differed by 0.01 e in the median, and by about 0.3 e at most, in perchlorates, where our DFT code's match a calculation with all the electrons."}, "notes": ["Sites are numbered by element in the order of the structure's list, and are given only where an element's atoms differ by 0.05 e or more.", "A Bader charge is not an oxidation state: in a salt it's usually smaller, and in an alloy it also counts how the atoms share the space.", "Our own script averages the atoms' charges, and gives any maximum of the density on a bond between two like atoms of a non-metal or metalloid to those atoms.", "Electrons between the atoms, as in an electride, count as an atom's unless the density has a maximum there.", "The values leave out spin–orbit coupling."], "structure": {"cell": {"a": 4.317, "b": 6.487, "c": 12.985}, "sites": [["Cu", "2a", 0, 0, 0], ["Au", "2d", 0.5, 0, 0.5], ["Au", "4i", 0, 0, 0.33], ["Au", "4j", 0.5, 0, 0.1628], ["Zn", "4h", 0, 0.2558, 0.5], ["Zn", "8l", 0, 0.2456, 0.1619]], "relaxed_in": "r²SCAN", "starting_structure": "a calculated one from the Alexandria database"}, "values": {"mean_charges_e": {"Cu": -0.01, "Au": -0.67, "Zn": 0.56}, "charges_of_unlike_sites_e": {"Au1": -0.71, "Au2": -0.6, "Au3": -0.71}, "mean_basin_volumes_Å3": {"Cu": 13.3, "Au": 19.9, "Zn": 11.5}}, "ground_state": {"method": "r²SCAN", "program": "our DFT code", "energy_above_hull_meV_per_atom": 19, "magnetic_order": "none"}, "run_times": {"this_property": ["Our DFT code, r²SCAN single point with Bader charges (12 atoms, 480 k-points): 48 s on 4 vCPUs (AMD EPYC)."]}}